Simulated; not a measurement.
{"formula": "V2WS6", "space_group": "C2/m", "property": "one free layer's structure and bands, and the energy to peel it off the crystal", "method": {"name": "r²SCAN+rVV10", "program": "dft", "known_error": "Layers with moments or a Hubbard U are all but untested against measurement, and in our tests of r²SCAN+rVV10 on others its exfoliation energies lay within the wide scatter of measurements for three crystals and 35% under the one measurement for a fourth, and of gapless layers only graphene has been compared, whose work function it put 0.3 eV too low."}, "notes": ["The layer's values leave out spin–orbit coupling.", "The free layer keeps the order of spins that it has within the crystal, and no other was tried.", "r²SCAN can give a metal moments that the real one lacks, so the layer's may be false, and so may the bands that it has with them.", "The shortest contact between the crystal's layers is S–S.", "The layer was relaxed with about 14 Å of vacuum between its images, keeping its symmetry, and wasn't tested for distortions or unstable vibrations. Its cell is converged to about 0.3% by its stress, with any steps made between relaxations in fixed cells.", "The space group and the ground state are the bulk crystal's, as are the sizes of the errors in the later notes, though their warnings about the method hold for the layer too.", "The remaining notes are on the crystal's structure and ground state.", "Without a U, r²SCAN+rVV10 can turn an insulating sulfide or selenide with moments into a metal, as r²SCAN did GaV₄S₈ in our tests, though most such metals had no gap in HSE06 either.", "r²SCAN+rVV10 can give a metal moments that are too large, or that the real one lacks, and can choose the wrong order."], "caution": "Some of these results are doubtful; see the notes after them.", "structure": {"free_layer": {"layer_group_in_its_standard_setting": "c2/m11", "cell": {"a": 3.202, "b": 16.769, "gamma": 90.0}, "columns": ["element", "x", "y", "height_Å", "moment_within_its_sphere_μB"], "atoms": [["V", 0.0, 0.8416, -0.025, 0.86], ["V", 0.5, 0.3416, -0.025, -0.86], ["V", 0.0, 0.1584, 0.025, -0.86], ["V", 0.5, 0.6584, 0.025, 0.86], ["W", 0.0, 0.5, 0.0, 0.0], ["W", 0.5, 0.0, 0.0, 0.0], ["S", 0.0, 0.0564, -1.539, 0.01], ["S", 0.5, 0.5564, -1.539, -0.01], ["S", 0.0, 0.3887, -1.533, 0.04], ["S", 0.5, 0.8887, -1.533, -0.04], ["S", 0.0, 0.7218, -1.353, -0.05], ["S", 0.5, 0.2218, -1.353, 0.05], ["S", 0.0, 0.2782, 1.353, 0.05], ["S", 0.5, 0.7782, 1.353, -0.05], ["S", 0.0, 0.6113, 1.533, -0.04], ["S", 0.5, 0.1113, 1.533, 0.04], ["S", 0.0, 0.9436, 1.539, -0.01], ["S", 0.5, 0.4436, 1.539, 0.01]], "relaxed_in": "r²SCAN+rVV10"}, "bulk_crystal": {"cell": {"a": 15.249, "b": 3.202, "c": 7.059, "beta": 110.01}, "sites": [["V", "4i", 0.3432, 0, 0.6894], ["W", "2a", 0, 0, 0], ["S", "4i", 0.1673, 0, 0.0799], ["S", "4i", 0.1734, 0, 0.5682], ["S", "4i", 0.5013, 0, 0.7452]], "relaxed_in": "r²SCAN+rVV10", "starting_structure": "a calculated one from the Alexandria database"}}, "values": {"exfoliation_energy_meV_per_Å2": 23.1, "exfoliation_energy_meV_per_atom": 69, "exfoliation_energy_from_a_better_stacking_meV_per_Å2": 24.3, "layer_band_gap_eV": 0.0, "layer_work_function_eV": 5.69, "layer_magnetic_order": "antiferromagnetic", "layer_thickness_between_outermost_nuclei_Å": 3.08, "layer_strain_when_freed_percent": {"least": -0.6, "greatest": 0.0}, "layer_spacing_in_the_crystal_Å": 6.0, "shortest_contact_between_layers_Å": 3.45}, "ground_state": {"method": "r²SCAN+rVV10", "program": "dft", "energy_above_hull_meV_per_atom": 117, "magnetic_order": "antiferromagnetic"}, "notes_on_the_results": {"notes": ["By an estimate from runs of rigid layers, the crystal would gain 1.2 meV/Å² by sliding its layers to another stacking.", "The layer's bands touch or nearly do, so in this method any gap is under 0.05 eV.", "The cell given is the layer's magnetic one, with 2 times the area of its chemical cell."]}, "run_times": {"this_property": ["r²SCAN+rVV10 single point, 11 runs (18 atoms, spin-polarised): from 32 s (68 k-points, cell with vacuum) to 5.3 min (748 k-points) on 16 vCPUs, summing to 20 min.", "r²SCAN+rVV10 relaxation in a fixed cell, 4 runs (18 atoms, 68 k-points, spin-polarised, cell with vacuum): from 34 s (4 steps) to 51 s (5 steps) on 16 vCPUs (AMD EPYC), summing to 2.8 min.", "r²SCAN+rVV10 single point with band energies, 3 runs (18 atoms, 68 k-points, spin-polarised, cell with vacuum): from 52 s (bands at 107 k-points) to 67 s (bands at 85 k-points) on 16 vCPUs (AMD EPYC), summing to 2.9 min.", "Together these used 6.9 vCPU-hours."]}}